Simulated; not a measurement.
{"formula": "La6RuIr2Pt", "space_group": "R3", "property": "orbital make-up of the electronic states", "method": {"name": "r²SCAN, with Löwdin's projections of the states", "program": "our DFT code", "known_error": "In our tests on 61 crystals, our DFT code and VASP agreed within 0.05 eV on a centre and 1 point on a share nine times in ten, but another choice of orbitals often changes a share by 10 to 60% of itself, and typically moves a centre by 0.1 eV, or by 0.3 for an early metal's d and 0.7 for a metal's p."}, "notes": ["Our DFT code projects the states on free atoms' orbitals, made orthogonal by Löwdin's method, and our own script averages over energy, so counts and shares are approximate.", "A shell's centre is the mean energy of the middle 80% of its filled states, over all its element's atoms, and its marks are the means around their 10% and 90% points. Its count includes its share of the bonds, so a formally empty shell has one too.", "Energies are from the Fermi level, and states are counted down to −12 eV, or −17 for La 5d. A shell may have gaps between its marks, so its centre is a mean and needn't be a level. Weight in a distant band can pull a mark far out, and the centre too.", "Densities of states are of both spins, and are converged to about 5%, except beside narrow peaks and in dips. Those at the Fermi level are averaged over about 0.1 eV, so beside a steep edge they take in its tail.", "The rest of the states lies in shells that aren't named, such as most elements' outer s, or in no orbital, as between the atoms. Most metals' empty p shells aren't projected on, so their neighbours' counts and shares take in part of that weight.", "The d shell of La is wide enough to take in part of the neighbours' states, so its weight in the filled states and at the Fermi level can be too high.", "The f shell of La is empty in the free atom, so its count is mixed in from other states, and its weight in the filled states and at the Fermi level depends much on the projection.", "These states are calculated without spin–orbit coupling, which would split Ir 5d and Pt 5d."], "structure": {"cell": {"a": 7.246, "c": 19.83}, "sites": [["La", "9b", 0.004, 0.6588, 0], ["La", "9b", 0.0049, 0.3349, 0.1632], ["Ru", "3a", 0, 0, 0.4127], ["Ir", "3a", 0, 0, 0.248], ["Ir", "3a", 0, 0, 0.7501], ["Pt", "3a", 0, 0, 0.9154]], "relaxed_in": "r²SCAN", "starting_structure": "a calculated one from the Alexandria database"}, "values": {"filled_shells": {"La 5d": {"electrons_per_atom": 2.0, "centre_eV": -2.2, "lower_mark_eV": -3.9, "upper_mark_eV": -0.4}, "La 4f": {"electrons_per_atom": 0.2, "centre_eV": -2.06, "lower_mark_eV": -3.5, "upper_mark_eV": -0.4}, "Ru 4d": {"electrons_per_atom": 7.5, "centre_eV": -1.79, "lower_mark_eV": -2.9, "upper_mark_eV": -1.3}, "Ir 5d": {"electrons_per_atom": 8.0, "centre_eV": -2.58, "lower_mark_eV": -3.4, "upper_mark_eV": -1.8}, "Pt 5d": {"electrons_per_atom": 8.9, "centre_eV": -3.62, "lower_mark_eV": -4.0, "upper_mark_eV": -2.6}}, "states_at_the_fermi_level_per_eV_per_atom": 0.45, "mean_states_per_eV_per_atom_in_ranges_from_the_fermi_level": {"−1.5 to 0 eV": 0.55, "−0.3 to 0 eV": 0.51, "0 to 0.3 eV": 0.54, "0 to 1.5 eV": 1.12}, "shares_at_the_fermi_level_percent": {"La 5d": 58, "La 4f": 6, "Ir 5d": 5, "Ru 4d": 4, "Pt 5d": 2, "the rest": 25}, "states_at_the_fermi_level_per_eV_per_atom_of_its_element": {"La 5d": 0.43, "La 4f": 0.046, "Ru 4d": 0.2, "Ir 5d": 0.12, "Pt 5d": 0.071}}, "ground_state": {"method": "r²SCAN", "program": "our DFT code", "energy_above_hull_meV_per_atom": 46, "magnetic_order": "none"}, "notes_on_the_results": {"notes": ["Within 1.5 eV of the Fermi level the density of states, per eV and atom and averaged over about 0.1 eV, is highest (1.95) at +1.25 eV. Within 1.5 eV of the Fermi level it is lowest (0.32) at −1.20 eV."]}, "run_times": {"this_property": ["Our DFT code, r²SCAN single point with density of states (10 atoms, 6×6×6 k-mesh, 11×11×11 k-mesh for the density of states): 88 s on 16 vCPUs (AMD EPYC)."]}}